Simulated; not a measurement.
{"series": "F adatoms on faces of Mo", "what_changes": "the face", "about": "These values are gathered from the members' own records, and the series may have further members that aren't given here. A pair of members is compared in the methods that have both. The methods disagree on it if two put it in opposite orders, each by more than any stated margin, and it's otherwise too close to tell if one is within that margin. Signs are counted likewise. A percentage is null where the mean size is within the margin. Agreement between methods doesn't show that they're right.", "quantities": [{"quantity": "barrier for hopping, in the easiest direction, in eV", "methods_and_checks": ["Plane-wave PAW in the DFT code. Sites and paths were searched on a learned potential that was corrected to each member's first method, and were converged in every semilocal one, while any hybrid's values are single points. A barrier for hopping is the highest saddle on the lowest route that was found from the adatom's lowest site to a copy of it, less that site's energy. On flat faces, mostly of metals, r²SCAN+rVV10's barriers have a median error of 26% against 87 measurements, which misses our mark of 20%."], "members": [{"member": "Mo(100)", "note": "Its own record lists a doubt.", "PBEsol": 0.209, "r²SCAN+rVV10": 0.173}, {"member": "Mo(110)", "r²SCAN+rVV10": 0.062, "PBEsol": 0.031, "RPBE": 0.006}, {"member": "Mo(211)", "note": "Its own record lists a doubt.", "r²SCAN+rVV10": 0.463, "PBEsol": 0.392, "RPBE": 0.284}]}, {"quantity": "adsorption energy, in eV", "methods_and_checks": ["Plane-wave PAW in the DFT code. Sites and paths were searched on a learned potential that was corrected to each member's first method, and were converged in every semilocal one, while any hybrid's values are single points. An adsorption energy is from the clean slab and the free atom, and is negative where the atom binds. Against 26 measured adsorption energies of metal atoms, nearly all on metals, r²SCAN+rVV10's median error is 26% (0.53 eV; always guessing the measured median gives 15%), and it binds too strongly in 21. That misses our mark of 10%."], "members": [{"member": "Mo(100)", "note": "Its own record lists a doubt.", "PBEsol": -5.781, "r²SCAN+rVV10": -5.53, "RPBE": -5.142}, {"member": "Mo(110)", "r²SCAN+rVV10": -5.144, "PBEsol": -5.332, "RPBE": -4.654}, {"member": "Mo(211)", "note": "Its own record lists a doubt.", "r²SCAN+rVV10": -5.812, "PBEsol": -5.993, "RPBE": -5.358}], "agreement": {"margin": 0.02, "all methods": {"on_each_member's_sign": {"agree": 3, "disagree": 0}, "on_each_pair's_order": {"agree": 3, "disagree": 0}}, "r²SCAN+rVV10 against PBEsol": {"on_each_member's_sign": {"agree": 3, "disagree": 0}, "on_each_pair's_order": {"agree": 3, "disagree": 0}, "mean_difference": 0.207, "mean_absolute_difference_as_percent_of_the_mean_size": 3.6, "mean_absolute_difference_in_changes_between_members_as_percent_of_their_mean_size": 10.6}, "RPBE against PBEsol": {"on_each_member's_sign": {"agree": 3, "disagree": 0}, "on_each_pair's_order": {"agree": 3, "disagree": 0}, "mean_difference": 0.651, "mean_absolute_difference_as_percent_of_the_mean_size": 11.4, "mean_absolute_difference_in_changes_between_members_as_percent_of_their_mean_size": 6.5}}}, {"quantity": "barrier for hopping, in any other direction, in eV", "methods_and_checks": ["Plane-wave PAW in the DFT code. Sites and paths were searched on a learned potential that was corrected to each member's first method, and were converged in every semilocal one, while any hybrid's values are single points. A barrier for hopping is the highest saddle on the lowest route that was found from the adatom's lowest site to a copy of it, less that site's energy. On flat faces, mostly of metals, r²SCAN+rVV10's barriers have a median error of 26% against 87 measurements, which misses our mark of 20%."], "members": [{"member": "Mo(110)", "r²SCAN+rVV10": 0.29, "PBEsol": 0.317, "RPBE": 0.276}, {"member": "Mo(211)", "note": "Its own record lists a doubt.", "r²SCAN+rVV10": 1.146, "PBEsol": 1.102, "RPBE": 1.118}], "agreement": {"margin": 0.02, "all methods": {"on_each_member's_sign": {"agree": 2, "disagree": 0}, "on_each_pair's_order": {"agree": 1, "disagree": 0}}, "PBEsol against r²SCAN+rVV10": {"on_each_member's_sign": {"agree": 2, "disagree": 0}, "on_each_pair's_order": {"agree": 1, "disagree": 0}, "mean_difference": -0.0085, "mean_absolute_difference_as_percent_of_the_mean_size": 4.9, "mean_absolute_difference_in_changes_between_members_as_percent_of_their_mean_size": 8.3}, "RPBE against r²SCAN+rVV10": {"on_each_member's_sign": {"agree": 2, "disagree": 0}, "on_each_pair's_order": {"agree": 1, "disagree": 0}, "mean_difference": -0.021, "mean_absolute_difference_as_percent_of_the_mean_size": 2.9, "mean_absolute_difference_in_changes_between_members_as_percent_of_their_mean_size": 1.6}}}]}